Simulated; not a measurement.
{"formula": "La2PtGa2", "space_group": "C2/m", "property": "optical response and colour of a metal", "method": {"name": "r²SCAN", "program": "dft", "known_error": "In our tests on 21 metals, its reflectance near 633 nm missed the measured one by 4 percentage points in the median, but by 19 to 28 in copper, TiN and AuAl₂, and in an earlier test by 38 in VN."}, "notes": ["The spectrum is that of independent particles, without local fields or spin–orbit coupling. The free electrons' damping isn't calculated, but taken as 0.1 eV. The transitions between bands are smeared by 0.1 eV, and their lifetimes, which would smooth peaks and dips, are left out.", "A reflectance is a flat surface's at normal incidence, and the colour is that of its mirror reflection in daylight. They and ε are means over polarisations. The film is free-standing and has that mean ε, and the sunlight is AM1.5G. The sphere is far smaller than the wavelength, and a value for a range is a mean over photon energy. The dip is the lowest clear local minimum from 390 to 750 nm, and its place is only rough.", "r²SCAN misplaces the f levels of La, so the transitions from or to them are unreliable.", "The lowest plasmon is taken as the first energy at which ε₁ rises through zero with an ε₂ under 2, or under 5 if that zero is sharp. The strongest peak of energy loss can lie far higher. Over 8 eV ε₁ often grazes zero, so the plasmon can be many eV wide, and another zero could have counted. Its energy hasn't been tested against measurement."], "caution": "The crystal's structure or ground state is in some doubt; see the notes after the results.", "values": {"unscreened_plasma_energy_of_free_electrons_eV": 2.75, "least_unscreened_plasma_energy_over_polarisations_eV": 1.88, "polarisation_of_plasmon_and_onset": "in the direction in which the crystal conducts best", "lowest_plasmon_eV": 12.71, "interband_onset_eV": null, "reflectance_percent": {"450 nm": 43, "550 nm": 49, "633 nm": 53, "650 nm": 55}, "permittivity_at_633_nm": {"ε1": -3.6, "ε2": 13}, "dip_in_reflectance": {"wavelength_nm": 390, "reflectance_percent": 35}, "interband_ε2": {"0.5 eV": 72, "0.75 eV": 45, "1 eV": 37, "1.25 eV": 30, "1.5 eV": 22, "2 eV": 13, "3 eV": 7.6, "5 eV": 7.7}, "plasmonic_quality_−ε1/ε2_at_633_nm": 0.28, "colour_CIELAB": {"L*": 75, "a*": 1, "b*": 7, "C*": 7}, "sunlight_absorbed_by_an_opaque_piece_percent": 43, "daylight_through_a_10_nm_film_percent": 36, "width_of_hyperbolic_range_eV": 0.0, "absorption_of_a_small_sphere_in_water_um2_per_um3": {"400 to 700 nm": 23, "700 to 1350 nm": 5.8}, "mean_interband_ε2_from_800_to_2500_nm": 39}, "structure": {"cell": {"a": 11.251, "b": 4.414, "c": 11.727, "beta": 120.44}, "sites": [["La", "4i", 0.0594, 0, 0.3514], ["La", "4i", 0.2037, 0, 0.115], ["Pt", "4i", 0.2532, 0, 0.6824], ["Ga", "4i", 0.3759, 0, 0.4219], ["Ga", "4i", 0.4919, 0, 0.1096]], "relaxed_in": "r²SCAN", "starting_structure": "a calculated one from the Alexandria database"}, "ground_state": {"method": "r²SCAN", "program": "dft", "energy_above_hull_meV_per_atom": 78, "magnetic_order": "none"}, "notes_on_the_results": {"notes": ["The free electrons' plasma energy is 2.75 eV (3.5 along b, 2.6 at 52° from a and 1.9 at 22° from c). The plasmon is given for light polarised in the direction in which the crystal conducts best. That polarisation's ε₁ first rises through zero at 3.19 eV, but with an ε₂ of 7.0 that is too damped to count as a plasmon. The lowest zero that is sharp, or has little loss, is the plasmon at 12.71 eV.", "Up to 8 eV, the mean ε₂ of the transitions between bands has a local peak of 9.7 at 4.4 eV. For light polarised in the direction in which the crystal conducts best, the ε₂ of the transitions between bands is already over 1 at 0.3 eV, the lowest energy that is looked at, so no onset is given. A clear window, in which it stays under 1 just above the plasmon, is looked for only where the plasmon lies under 5 eV.", "At 633 nm, depending on the polarisation, the reflectance runs from 52 to 55%, a contrast of 3 points.", "The absorption of a small sphere of it in water has no strong, clear peak between 0.5 and 5 eV, but rises to 64 μm² per μm³ by 5 eV. The sphere's plasmon needs ε₁ near −3.5 and a small ε₂.", "From 0.3 eV, the lowest energy that is looked at, to 1.09 eV, ε₁ is negative for one polarisation and positive for another, and that is the widest of several such stretches. But to count as hyperbolic it has to be larger in size than ε₂ in both, and no such range is 0.05 eV wide. Within that stretch it comes nearest at 0.52 eV, where ε is −29 + 77i along b and 15 + 56i at 25° from c.", "The remaining notes are on the crystal's structure and ground state.", "The crystal's relaxation moved far from the starting structure."]}, "run_times": {"this_property": ["r²SCAN single point with independent-particle optics (10 atoms, 288 k-points, 144-point k-mesh for the optics, 196 bands, k·p interpolation between the k-points): 60 s on 16 vCPUs (AMD EPYC)."]}}